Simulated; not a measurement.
{"material": "RuGa on ZnSe(110)", "family": "metallic compounds on III–V and II–VI semiconductors", "design": {"semiconductor": "ZnSe", "face": "(110)", "contact": "RuGa"}, "name": "RuGa on ZnSe(110)", "semiconductor": "ZnSe", "semiconductor_face": "(110)", "contact": "RuGa", "contact_structure": "relaxed from COD 1523920", "contact_space_group": "Pm-3m", "spin": "none, so any magnetic order is left out", "terminating_element": null, "segregated_element": null, "method": "Periodic cells of alternating semiconductor and contact, each with two interfaces and its own orientation of the contact, which takes the strain. The learned potential PET-MAD chose each cell's endings and arrangement. Our DFT code then relaxed all but the semiconductor's middle in r²SCAN (PAW, 480 eV). A barrier joins r²SCAN's Fermi level to the bulk's HSE06 band edges through the electrostatic potential in that middle, with spin–orbit coupling in the valence edge. It and the interface energy are means of the cell's two interfaces. The interface energy is against the bulk semiconductor and the strained contact, whose strain energy is the learned potential's, at the chemical potentials given, which are in the middle of any range that is left free, and against the pure element for any added atoms. That with no reservoir has each cell at the potentials that favour it least, of those that the two crystals allow. A relaxation has settled once its forces are under 0.12 eV/Å and the next step promises under 0.03 eV, or once they are under 0.35 eV/Å and two steps have gained under 0.03 eV.", "check_against_measurements": {"summary": "This method failed its comparison with measurements on such contacts. Against 47 published barriers of cleanly laid contacts on III–V crystals, nearly all pure metals and two on an antimony-covered face, it was 0.30 eV off (root mean square), and 0.19 eV too low on average. The difference between two contacts on one crystal was 0.22 eV off, which is worse than the 0.17 eV of predicting none, though the difference between two semiconductors under one metal did beat that. These compounds, the ordered alloys and interface energies are unchecked. So these values are this method's, and aren't known to be a real contact's.", "properties": {}}, "notes": ["every interface is clean and at 0 K; the search lets the outer 3 to 4 Å of each crystal mix, which for a reactive metal can take up most or all of the contact, as that may be only 11 Å thick", "the search is short and can miss the lowest arrangement, and the barriers have no image lowering or band bending", "the k-mesh is shifted to leave out the zone's centre, so states at a band's very edge aren't sampled; a negative barrier means that the Fermi level lies in the band, and its size is rough", "VASP supplied the band edges' small steps from the k-mesh to the true extrema, and the spin–orbit shift", "the comparison with measurements above has no II–VI crystal; in a separate one, electron barriers on ZnS, ZnTe and CdTe were nearly 0.4 eV too low"], "caution": "Some of these results are doubtful; see the notes after them.", "electron_barrier_eV": 1.04, "hole_barrier_eV": 1.25, "hse06_band_gap_eV": 2.29, "interface_energy_J_per_m2": 0.97, "interface_energy_with_no_reservoir_J_per_m2": 1.55, "values_are": "means over the cells", "cells_without_a_result": 0, "barrier_standard_error_eV": 0.1, "barrier_standard_error_is": "from the 0.14 eV by which such a contact's cells usually scatter", "chemical_potentials_against_the_elements_eV": {"Zn": -0.85, "Se": -0.85, "Ru": -0.32, "Ga": -0.32}, "cells": [{"contact_face": "(100)", "contact_strains_percent": [0.2, -5.5], "area_angstrom2": 68.1, "formula": "Ga41Ru32Se45Zn42", "electron_barrier_eV": 0.99, "hole_barrier_eV": 1.3, "interface_energy_J_per_m2": 0.94, "rough_electron_barriers_at_the_semiconductors_upper_and_lower_faces_from_the_field_in_its_middle_eV": [1.14, 0.85], "k_mesh": [6, 2, 1], "largest_force_eV_per_angstrom": 0.084, "relaxation_settled": true, "thickest_mixed_layer_angstrom": 0.1, "contact_atoms": 73, "contact_atoms_over_3.6_angstrom_from_the_semiconductors": 59, "structure_from_the_learned_potential": {"lattice_angstrom": [[0.0, 5.667, 0.0], [-12.022, 0.0, 0.0], [-0.845, 0.018, 45.006]], "species": ["Ga", "Ga", "Ga", "Ga", "Ga", "Ga", "Ga", "Ga", "Ru", "Ru", "Ru", "Ru", "Ru", "Ru", "Ru", "Ru", "Ga", "Ga", "Ga", "Ga", "Ga", "Ga", "Ga", "Ga", "Se", "Ga", "Se", "Se", "Zn", "Se", "Zn", "Zn", "Zn", "Se", "Se", "Se", "Se", "Zn", "Se", "Zn", "Zn", "Zn", "Zn", "Zn", "Se", "Se", "Se", "Se", "Se", "Se", "Zn", "Zn", "Zn", "Se", "Se", "Se", "Zn", "Zn", "Zn", "Se", "Se", "Se", "Zn", "Zn", "Zn", "Se", "Se", "Se", "Zn", "Zn", "Zn", "Se", "Se", "Se", "Zn", "Zn", "Zn", "Se", "Se", "Se", "Zn", "Zn", "Zn", "Se", "Se", "Se", "Zn", "Zn", "Zn", "Se", "Se", "Se", "Zn", "Zn", "Zn", "Zn", "Zn", "Se", "Se", "Zn", "Se", "Se", "Se", "Zn", "Zn", "Zn", "Se", "Zn", "Se", "Se", "Zn", "Se", "Ga", "Ga", "Ga", "Ga", "Ga", "Ga", "Ga", "Ga", "Ru", "Ru", "Ru", "Ru", "Ru", "Ru", "Ru", "Ru", "Ga", "Ga", "Ga", "Ga", "Ga", "Ga", "Ga", "Ga", "Ru", "Ru", "Ru", "Ru", "Ru", "Ru", "Ru", "Ru", "Ga", "Ga", "Ga", "Ga", "Ga", "Ga", "Ga", "Ga", "Ru", "Ru", "Ru", "Ru", "Ru", "Ru", "Ru", "Ru"], "cartesian_positions_angstrom": [[-7.6, 1.848, -19.52], [-7.617, 4.672, -19.503], [-4.581, 4.672, -19.489], [-4.601, 1.846, -19.484], [-10.617, 1.843, -19.456], [-1.595, 1.843, -19.434], [-10.615, 4.675, -19.445], [-1.596, 4.67, -19.426], [-6.127, 0.42, -17.986], [-6.118, 3.273, -17.964], [-9.066, 0.446, -17.937], [-3.129, 0.441, -17.899], [-9.068, 3.239, -17.902], [-0.086, 0.442, -17.842], [-0.089, 3.225, -17.824], [-3.128, 3.224, -17.83], [-10.556, 4.676, -16.58], [-4.657, 4.682, -16.571], [-1.625, 4.688, -16.543], [-7.528, 1.865, -16.458], [-4.699, 1.811, -16.427], [-10.541, 1.834, -16.395], [-7.624, 4.661, -16.385], [-1.605, 1.845, -16.322], [-6.204, 1.646, -14.167], [-7.831, 5.428, -14.069], [-2.05, 1.318, -13.97], [-9.956, 1.336, -13.946], [-0.022, 0.314, -13.423], [-4.032, 4.348, -12.233], [-2.161, 2.866, -12.029], [-5.898, 2.873, -12.02], [-9.962, 2.861, -11.966], [-7.973, 4.277, -11.921], [-12.028, 4.155, -11.931], [-5.972, 1.417, -10.048], [-2.027, 1.395, -10.044], [-4.005, 5.566, -10.134], [-10.025, 1.416, -9.998], [-0.024, 5.661, -9.956], [-7.986, 5.743, -9.928], [-2.031, 2.807, -8.028], [-5.975, 2.821, -8.021], [-10.019, 2.849, -7.988], [-4.003, 4.262, -8.039], [-7.999, 4.239, -8.012], [-0.015, 4.231, -7.993], [-2.004, 1.417, -6.011], [-10.018, 1.417, -6.011], [-6.011, 1.417, -6.011], [0.0, 0.0, -6.011], [-8.014, 0.0, -6.011], [-4.007, 0.0, -6.011], [0.0, 4.25, -4.007], [-8.014, 4.25, -4.007], [-4.007, 4.25, -4.007], [-10.018, 2.834, -4.007], [-6.011, 2.834, -4.007], [-2.004, 2.834, -4.007], [-10.018, 1.417, -2.004], [-6.011, 1.417, -2.004], [-2.004, 1.417, -2.004], [-8.014, 0.0, -2.004], [-4.007, 0.0, -2.004], [0.0, 0.0, -2.004], [-8.014, 4.25, 0.0], [-4.007, 4.25, 0.0], [0.0, 4.25, 0.0], [-6.011, 2.834, 0.0], [-2.004, 2.834, 0.0], [-10.018, 2.834, 0.0], [-6.011, 1.417, 2.004], [-2.004, 1.417, 2.004], [-10.018, 1.417, 2.004], [-4.007, 0.0, 2.004], [0.0, 0.0, 2.004], [-8.014, 0.0, 2.004], [-4.007, 4.25, 4.007], [0.0, 4.25, 4.007], [-8.014, 4.25, 4.007], [-2.004, 2.834, 4.007], [-10.018, 2.834, 4.007], [-6.011, 2.834, 4.007], [-2.004, 1.417, 6.011], [-10.018, 1.417, 6.011], [-6.011, 1.417, 6.011], [0.0, 0.0, 6.011], [-8.014, 0.0, 6.011], [-4.007, 0.0, 6.011], [-3.996, 4.226, 7.984], [-8.032, 4.242, 8.008], [0.001, 4.261, 8.034], [-6.018, 2.845, 7.997], [-1.972, 2.816, 8.024], [-10.044, 2.813, 8.037], [-3.986, 5.672, 9.94], [-8.046, 5.707, 9.968], [-6.012, 1.407, 9.994], [-1.98, 1.4, 10.03], [0.003, 5.577, 10.128], [-10.052, 1.416, 10.063], [-3.995, 4.167, 11.909], [-8.053, 4.262, 11.955], [-6.067, 2.884, 11.945], [-1.847, 2.878, 12.01], [-10.121, 2.904, 12.031], [-12.009, 4.36, 12.224], [-4.002, 0.344, 13.377], [-6.065, 1.361, 13.923], [-1.957, 1.306, 13.94], [-8.194, 5.477, 14.031], [-9.9, 1.65, 14.192], [-2.429, 1.862, 16.269], [-8.438, 4.672, 16.309], [-5.52, 1.851, 16.33], [-11.339, 1.831, 16.356], [-8.535, 1.879, 16.393], [-2.403, 4.713, 16.5], [-11.376, 4.704, 16.53], [-5.52, 4.702, 16.538], [-3.949, 3.244, 17.756], [-0.891, 3.241, 17.772], [-3.949, 0.46, 17.804], [-0.895, 0.464, 17.853], [-6.992, 3.249, 17.866], [-6.998, 0.466, 17.902], [-9.933, 3.289, 17.945], [-9.924, 0.442, 17.966], [-2.434, 4.685, 19.372], [-5.439, 4.69, 19.396], [-2.437, 1.864, 19.38], [-5.436, 1.861, 19.406], [-11.455, 1.865, 19.446], [-11.476, 4.689, 19.448], [-8.433, 4.687, 19.463], [-8.452, 1.867, 19.488], [-3.93, 3.28, 20.91], [-0.952, 3.277, 20.932], [-9.968, 3.281, 20.983], [-6.926, 3.278, 20.951], [-3.931, 0.441, 20.919], [-0.952, 0.443, 20.942], [-9.963, 0.441, 20.983], [-6.93, 0.442, 20.957], [-5.415, 4.693, 22.472], [-2.44, 4.693, 22.48], [-11.485, 4.693, 22.493], [-8.448, 4.692, 22.483], [-5.416, 1.859, 22.472], [-2.441, 1.86, 22.48], [-11.483, 1.86, 22.492], [-8.448, 1.861, 22.483], [-3.929, 3.276, 24.028], [-0.948, 3.28, 24.046], [-9.97, 3.278, 24.017], [-6.933, 3.28, 23.989], [-3.929, 0.443, 24.021], [-0.947, 0.441, 24.041], [-9.968, 0.442, 24.008], [-6.937, 0.441, 23.987]]}, "structure_relaxed_in_r2scan": {"lattice_angstrom": [[0.0, 5.667, 0.0], [-12.022, 0.0, 0.0], [-0.794, -0.009, 45.154]], "species": ["Ga", "Ga", "Ga", "Ga", "Ga", "Ga", "Ga", "Ga", "Ru", "Ru", "Ru", "Ru", "Ru", "Ru", "Ru", "Ru", "Ga", "Ga", "Ga", "Ga", "Ga", "Ga", "Ga", "Ga", "Se", "Ga", "Se", "Se", "Zn", "Se", "Zn", "Zn", "Zn", "Se", "Se", "Se", "Se", "Zn", "Se", "Zn", "Zn", "Zn", "Zn", "Zn", "Se", "Se", "Se", "Se", "Se", "Se", "Zn", "Zn", "Zn", "Se", "Se", "Se", "Zn", "Zn", "Zn", "Se", "Se", "Se", "Zn", "Zn", "Zn", "Se", "Se", "Se", "Zn", "Zn", "Zn", "Se", "Se", "Se", "Zn", "Zn", "Zn", "Se", "Se", "Se", "Zn", "Zn", "Zn", "Se", "Se", "Se", "Zn", "Zn", "Zn", "Se", "Se", "Se", "Zn", "Zn", "Zn", "Zn", "Zn", "Se", "Se", "Zn", "Se", "Se", "Se", "Zn", "Zn", "Zn", "Se", "Zn", "Se", "Se", "Zn", "Se", "Ga", "Ga", "Ga", "Ga", "Ga", "Ga", "Ga", "Ga", "Ru", "Ru", "Ru", "Ru", "Ru", "Ru", "Ru", "Ru", "Ga", "Ga", "Ga", "Ga", "Ga", "Ga", "Ga", "Ga", "Ru", "Ru", "Ru", "Ru", "Ru", "Ru", "Ru", "Ru", "Ga", "Ga", "Ga", "Ga", "Ga", "Ga", "Ga", "Ga", "Ru", "Ru", "Ru", "Ru", "Ru", "Ru", "Ru", "Ru"], "cartesian_positions_angstrom": [[-7.624, 2.038, -19.546], [-7.647, 4.676, -19.533], [-4.607, 4.69, -19.507], [-4.637, 2.027, -19.502], [-10.661, 2.038, -19.472], [-1.616, 2.055, -19.445], [-10.66, 4.682, -19.46], [-1.616, 4.667, -19.428], [-6.167, 0.51, -18.076], [-6.134, 3.38, -17.921], [-9.1, 0.537, -18.096], [-3.137, 0.543, -18.064], [-9.115, 3.332, -17.805], [-0.125, 0.544, -17.998], [-0.119, 3.31, -17.64], [-3.148, 3.306, -17.646], [-10.584, 4.856, -16.601], [-4.677, 4.852, -16.586], [-1.65, 4.867, -16.528], [-7.56, 1.911, -16.52], [-4.755, 1.859, -16.441], [-10.542, 1.864, -16.39], [-7.653, 4.786, -16.411], [-1.631, 1.886, -16.284], [-6.184, 1.695, -14.166], [-7.782, 5.441, -14.077], [-2.048, 1.206, -13.972], [-9.952, 1.313, -13.941], [0.007, 0.249, -13.404], [-4.0, 4.323, -12.224], [-2.154, 2.813, -12.05], [-5.882, 2.872, -11.995], [-9.943, 2.841, -11.963], [-7.962, 4.27, -11.927], [-12.025, 4.102, -11.908], [-5.957, 1.398, -10.038], [-2.015, 1.377, -10.041], [-3.985, 5.54, -10.136], [-10.012, 1.399, -9.99], [-0.013, 5.646, -9.96], [-7.976, 5.725, -9.932], [-2.026, 2.8, -8.036], [-5.97, 2.813, -8.028], [-10.012, 2.845, -7.996], [-3.996, 4.251, -8.031], [-7.992, 4.232, -8.003], [-0.009, 4.225, -7.988], [-2.004, 1.417, -6.011], [-10.018, 1.417, -6.011], [-6.011, 1.417, -6.011], [0.0, 0.0, -6.011], [-8.014, 0.0, -6.011], [-4.007, 0.0, -6.011], [0.0, 4.25, -4.007], [-8.014, 4.25, -4.007], [-4.007, 4.25, -4.007], [-10.018, 2.834, -4.007], [-6.011, 2.834, -4.007], [-2.004, 2.834, -4.007], [-10.018, 1.417, -2.004], [-6.011, 1.417, -2.004], [-2.004, 1.417, -2.004], [-8.014, 0.0, -2.004], [-4.007, 0.0, -2.004], [0.0, 0.0, -2.004], [-8.014, 4.25, 0.0], [-4.007, 4.25, 0.0], [0.0, 4.25, 0.0], [-6.011, 2.834, 0.0], [-2.004, 2.834, 0.0], [-10.018, 2.834, 0.0], [-6.011, 1.417, 2.004], [-2.004, 1.417, 2.004], [-10.018, 1.417, 2.004], [-4.007, 0.0, 2.004], [0.0, 0.0, 2.004], [-8.014, 0.0, 2.004], [-4.007, 4.25, 4.007], [0.0, 4.25, 4.007], [-8.014, 4.25, 4.007], [-2.004, 2.834, 4.007], [-10.018, 2.834, 4.007], [-6.011, 2.834, 4.007], [-2.004, 1.417, 6.011], [-10.018, 1.417, 6.011], [-6.011, 1.417, 6.011], [0.0, 0.0, 6.011], [-8.014, 0.0, 6.011], [-4.007, 0.0, 6.011], [-4.004, 4.214, 7.974], [-8.04, 4.228, 7.997], [-0.006, 4.246, 8.024], [-6.028, 2.837, 8.005], [-1.98, 2.806, 8.032], [-10.053, 2.802, 8.043], [-4.0, 5.644, 9.939], [-8.062, 5.684, 9.963], [-6.025, 1.377, 9.982], [-1.994, 1.368, 10.019], [-0.016, 5.542, 10.125], [-10.07, 1.389, 10.05], [-4.004, 4.093, 11.878], [-8.072, 4.23, 11.936], [-6.093, 2.84, 11.942], [-1.857, 2.814, 12.011], [-10.15, 2.886, 12.008], [-12.045, 4.324, 12.212], [-4.019, 0.254, 13.352], [-6.066, 1.304, 13.913], [-1.955, 1.189, 13.938], [-8.248, 5.453, 14.006], [-9.939, 1.662, 14.176], [-2.409, 1.89, 16.222], [-8.408, 4.783, 16.31], [-5.506, 1.868, 16.301], [-11.313, 1.862, 16.346], [-8.516, 1.887, 16.409], [-2.384, 4.867, 16.461], [-11.374, 4.849, 16.525], [-5.496, 4.857, 16.537], [-3.923, 3.315, 17.573], [-0.888, 3.305, 17.593], [-3.92, 0.542, 17.935], [-0.897, 0.546, 17.978], [-6.956, 3.308, 17.732], [-6.962, 0.543, 18.039], [-9.926, 3.369, 17.862], [-9.9, 0.516, 18.039], [-2.416, 4.666, 19.352], [-5.414, 4.673, 19.389], [-2.423, 2.047, 19.373], [-5.399, 2.035, 19.414], [-11.441, 2.022, 19.446], [-11.462, 4.684, 19.437], [-8.412, 4.67, 19.462], [-8.437, 2.033, 19.489], [-3.903, 3.353, 21.111], [-0.934, 3.35, 21.127], [-9.968, 3.356, 21.161], [-6.897, 3.345, 21.142], [-3.904, 0.509, 20.808], [-0.942, 0.513, 20.833], [-9.933, 0.509, 20.898], [-6.912, 0.508, 20.868], [-5.39, 4.88, 22.533], [-2.42, 4.876, 22.55], [-11.47, 4.878, 22.556], [-8.43, 4.864, 22.546], [-5.388, 1.816, 22.534], [-2.421, 1.823, 22.541], [-11.469, 1.817, 22.552], [-8.431, 1.834, 22.546], [-3.908, 3.347, 23.959], [-0.936, 3.346, 23.976], [-9.964, 3.347, 23.952], [-6.888, 3.356, 23.932], [-3.898, 0.514, 24.265], [-0.929, 0.512, 24.269], [-9.947, 0.511, 24.228], [-6.929, 0.512, 24.19]]}}, {"contact_face": "(100)", "contact_strains_percent": [6.9, -5.5], "area_angstrom2": 90.8, "formula": "Ga50Ru40Se57Zn54", "electron_barrier_eV": 1.09, "hole_barrier_eV": 1.2, "interface_energy_J_per_m2": 1.01, "rough_electron_barriers_at_the_semiconductors_upper_and_lower_faces_from_the_field_in_its_middle_eV": [1.19, 0.98], "k_mesh": [6, 2, 1], "largest_force_eV_per_angstrom": 0.086, "relaxation_settled": true, "thickest_mixed_layer_angstrom": 0.0, "contact_atoms": 90, "contact_atoms_over_3.6_angstrom_from_the_semiconductors": 69, "structure_from_the_learned_potential": {"lattice_angstrom": [[0.0, 5.667, 0.0], [-16.029, 0.0, 0.0], [-4.412, 1.021, 42.614]], "species": ["Ga", "Ga", "Ga", "Ga", "Ga", "Ga", "Ga", "Ga", "Ga", "Ga", "Ru", "Ru", "Ru", "Ru", "Ru", "Ru", "Ru", "Ru", "Ru", "Ru", "Ga", "Ga", "Ga", "Ga", "Ga", "Ga", "Ga", "Ga", "Ga", "Ga", "Se", "Zn", "Zn", "Zn", "Se", "Se", "Se", "Se", "Zn", "Zn", "Zn", "Se", "Zn", "Zn", "Se", "Se", "Se", "Se", "Se", "Se", "Se", "Zn", "Zn", "Zn", "Zn", "Zn", "Zn", "Zn", "Zn", "Se", "Se", "Se", "Se", "Se", "Se", "Se", "Se", "Zn", "Zn", "Zn", "Zn", "Se", "Se", "Se", "Se", "Zn", "Zn", "Zn", "Zn", "Se", "Se", "Se", "Se", "Zn", "Zn", "Zn", "Zn", "Se", "Se", "Se", "Se", "Zn", "Zn", "Zn", "Zn", "Se", "Se", "Se", "Se", "Zn", "Zn", "Zn", "Zn", "Se", "Se", "Se", "Se", "Zn", "Zn", "Zn", "Zn", "Se", "Se", "Se", "Se", "Zn", "Zn", "Zn", "Zn", "Se", "Se", "Se", "Se", "Zn", "Zn", "Zn", "Zn", "Zn", "Zn", "Zn", "Zn", "Se", "Se", "Se", "Se", "Zn", "Zn", "Se", "Se", "Se", "Se", "Ga", "Ga", "Ga", "Ga", "Ga", "Ga", "Ga", "Ga", "Ga", "Ga", "Ru", "Ru", "Ru", "Ru", "Ru", "Ru", "Ru", "Ru", "Ru", "Ru", "Ga", "Ga", "Ga", "Ga", "Ga", "Ga", "Ga", "Ga", "Ga", "Ga", "Ru", "Ru", "Ru", "Ru", "Ru", "Ru", "Ru", "Ru", "Ru", "Ru", "Ga", "Ga", "Ga", "Ga", "Ga", "Ga", "Ga", "Ga", "Ga", "Ga", "Ru", "Ru", "Ru", "Ru", "Ru", "Ru", "Ru", "Ru", "Ru", "Ru"], "cartesian_positions_angstrom": [[-8.859, 1.801, -19.522], [-15.188, 1.801, -19.537], [-12.029, 4.628, -19.541], [-12.028, 1.797, -19.541], [-8.832, 4.61, -19.511], [-15.216, 4.61, -19.525], [-5.621, 1.798, -19.468], [-2.374, 1.798, -19.477], [-5.624, 4.603, -19.461], [-2.373, 4.603, -19.47], [-4.004, 0.371, -18.041], [-7.295, 0.374, -18.012], [-10.424, 0.366, -18.052], [-13.63, 0.366, -18.06], [-0.722, 0.373, -18.025], [-10.446, 3.252, -17.978], [-13.607, 3.252, -17.986], [-7.272, 3.17, -17.891], [-0.742, 3.172, -17.902], [-4.005, 3.163, -17.736], [-12.032, 1.78, -16.715], [-2.279, 4.67, -16.666], [-5.731, 4.67, -16.664], [-8.968, 1.798, -16.548], [-15.085, 1.798, -16.558], [-5.723, 1.714, -16.541], [-2.286, 1.714, -16.547], [-12.03, 4.637, -16.452], [-15.213, 4.615, -16.436], [-8.834, 4.613, -16.432], [-4.002, 3.802, -15.127], [-12.021, 5.617, -14.173], [-15.848, 5.484, -14.136], [-8.193, 5.479, -14.137], [-10.01, 1.496, -14.084], [-14.034, 1.503, -14.091], [-1.92, 1.293, -14.023], [-6.092, 1.291, -14.019], [-4.005, 5.812, -13.626], [-10.026, 2.853, -12.049], [-14.01, 2.854, -12.052], [-12.019, 4.29, -12.084], [-1.966, 2.814, -12.037], [-6.043, 2.814, -12.034], [-8.018, 4.239, -12.035], [-16.02, 4.238, -12.037], [-4.005, 4.19, -11.837], [-10.025, 1.423, -10.047], [-14.017, 1.424, -10.05], [-6.021, 1.402, -10.019], [-1.991, 1.403, -10.021], [-12.02, 5.664, -10.045], [-8.032, 5.663, -10.024], [-16.008, 5.663, -10.026], [-4.004, 5.68, -9.896], [-10.027, 2.825, -8.022], [-14.014, 2.825, -8.023], [-6.031, 2.83, -8.01], [-1.98, 2.83, -8.012], [-12.022, 4.255, -8.029], [-16.017, 4.251, -8.021], [-8.025, 4.25, -8.02], [-4.006, 4.218, -7.963], [-14.025, 1.417, -6.011], [-10.018, 1.417, -6.011], [-6.011, 1.417, -6.011], [-2.004, 1.417, -6.011], [-12.022, 0.0, -6.011], [-8.014, 0.0, -6.011], [-4.007, 0.0, -6.011], [0.0, 0.0, -6.011], [-12.022, 4.25, -4.007], [-8.014, 4.25, -4.007], [-4.007, 4.25, -4.007], [0.0, 4.25, -4.007], [-10.018, 2.834, -4.007], [-6.011, 2.834, -4.007], [-2.004, 2.834, -4.007], [-14.025, 2.834, -4.007], [-10.018, 1.417, -2.004], [-6.011, 1.417, -2.004], [-2.004, 1.417, -2.004], [-14.025, 1.417, -2.004], [-8.014, 0.0, -2.004], [-4.007, 0.0, -2.004], [0.0, 0.0, -2.004], [-12.022, 0.0, -2.004], [-8.014, 4.25, 0.0], [-4.007, 4.25, 0.0], [0.0, 4.25, 0.0], [-12.022, 4.25, 0.0], [-6.011, 2.834, 0.0], [-2.004, 2.834, 0.0], [-14.025, 2.834, 0.0], [-10.018, 2.834, 0.0], [-6.011, 1.417, 2.004], [-2.004, 1.417, 2.004], [-14.025, 1.417, 2.004], [-10.018, 1.417, 2.004], [-4.007, 0.0, 2.004], [0.0, 0.0, 2.004], [-12.022, 0.0, 2.004], [-8.014, 0.0, 2.004], [-4.007, 4.25, 4.007], [0.0, 4.25, 4.007], [-12.022, 4.25, 4.007], [-8.014, 4.25, 4.007], [-2.004, 2.834, 4.007], [-14.025, 2.834, 4.007], [-10.018, 2.834, 4.007], [-6.011, 2.834, 4.007], [-2.004, 1.417, 6.011], [-14.025, 1.417, 6.011], [-10.018, 1.417, 6.011], [-6.011, 1.417, 6.011], [0.0, 0.0, 6.011], [-12.022, 0.0, 6.011], [-8.014, 0.0, 6.011], [-4.007, 0.0, 6.011], [-0.014, 4.235, 7.988], [-3.994, 4.235, 7.988], [-11.999, 4.254, 8.043], [-8.035, 4.252, 8.043], [-6.021, 2.857, 7.978], [-14.012, 2.858, 7.978], [-2.003, 2.767, 8.056], [-10.018, 2.744, 8.118], [-0.169, 5.768, 9.869], [-3.834, 5.768, 9.867], [-11.94, 5.768, 9.982], [-8.093, 0.1, 9.982], [-14.08, 1.405, 9.976], [-5.953, 1.404, 9.976], [-2.003, 1.575, 10.158], [-10.017, 1.52, 10.247], [-14.263, 3.28, 11.421], [-5.771, 3.282, 11.419], [-3.691, 4.257, 11.937], [-0.314, 4.255, 11.936], [-12.29, 4.393, 12.095], [-7.737, 4.395, 12.104], [-0.34, 5.564, 14.098], [-3.672, 5.565, 14.102], [-13.151, 5.578, 14.182], [-0.406, 2.866, 14.189], [-6.881, 5.575, 14.187], [-3.604, 2.866, 14.191], [-6.898, 2.887, 14.306], [-10.013, 5.584, 14.42], [-13.134, 2.884, 14.307], [-10.014, 2.858, 14.416], [-14.8, 1.376, 15.364], [-2.004, 1.348, 15.34], [-11.62, 1.38, 15.562], [-5.236, 1.377, 15.368], [-8.409, 1.381, 15.563], [-5.24, 4.218, 15.726], [-14.797, 4.217, 15.715], [-2.007, 4.218, 15.682], [-11.602, 4.224, 15.839], [-8.429, 4.224, 15.845], [-0.396, 5.668, 17.082], [-0.404, 2.774, 17.084], [-3.608, 2.775, 17.091], [-13.239, 5.669, 17.168], [-3.617, 5.667, 17.089], [-13.234, 2.78, 17.181], [-6.796, 2.778, 17.189], [-6.794, 5.669, 17.176], [-10.014, 5.67, 17.262], [-10.013, 2.777, 17.256], [-8.406, 4.225, 18.747], [-5.204, 4.225, 18.671], [-2.009, 4.223, 18.618], [-14.839, 4.226, 18.648], [-11.622, 4.225, 18.733], [-8.394, 1.391, 18.656], [-5.187, 1.393, 18.58], [-2.008, 1.389, 18.536], [-14.851, 1.394, 18.568], [-11.637, 1.391, 18.653], [-10.012, 5.642, 20.187], [-6.795, 5.64, 20.158], [-3.598, 5.642, 20.101], [-0.416, 5.643, 20.083], [-13.244, 5.643, 20.137], [-10.008, 2.804, 20.188], [-6.799, 2.806, 20.163], [-3.599, 2.808, 20.102], [-0.416, 2.808, 20.087], [-13.243, 2.809, 20.14], [-8.41, 4.221, 21.737], [-5.203, 4.225, 21.65], [-2.002, 4.229, 21.598], [-14.847, 4.229, 21.613], [-11.627, 4.225, 21.676], [-8.404, 1.382, 21.638], [-5.188, 1.392, 21.598], [-2.002, 1.393, 21.56], [-14.852, 1.393, 21.574], [-11.642, 1.392, 21.629]]}, "structure_relaxed_in_r2scan": {"lattice_angstrom": [[0.0, 5.667, 0.0], [-16.029, 0.0, 0.0], [-4.379, 1.011, 42.685]], "species": ["Ga", "Ga", "Ga", "Ga", "Ga", "Ga", "Ga", "Ga", "Ga", "Ga", "Ru", "Ru", "Ru", "Ru", "Ru", "Ru", "Ru", "Ru", "Ru", "Ru", "Ga", "Ga", "Ga", "Ga", "Ga", "Ga", "Ga", "Ga", "Ga", "Ga", "Se", "Zn", "Zn", "Zn", "Se", "Se", "Se", "Se", "Zn", "Zn", "Zn", "Se", "Zn", "Zn", "Se", "Se", "Se", "Se", "Se", "Se", "Se", "Zn", "Zn", "Zn", "Zn", "Zn", "Zn", "Zn", "Zn", "Se", "Se", "Se", "Se", "Se", "Se", "Se", "Se", "Zn", "Zn", "Zn", "Zn", "Se", "Se", "Se", "Se", "Zn", "Zn", "Zn", "Zn", "Se", "Se", "Se", "Se", "Zn", "Zn", "Zn", "Zn", "Se", "Se", "Se", "Se", "Zn", "Zn", "Zn", "Zn", "Se", "Se", "Se", "Se", "Zn", "Zn", "Zn", "Zn", "Se", "Se", "Se", "Se", "Zn", "Zn", "Zn", "Zn", "Se", "Se", "Se", "Se", "Zn", "Zn", "Zn", "Zn", "Se", "Se", "Se", "Se", "Zn", "Zn", "Zn", "Zn", "Zn", "Zn", "Zn", "Zn", "Se", "Se", "Se", "Se", "Zn", "Zn", "Se", "Se", "Se", "Se", "Ga", "Ga", "Ga", "Ga", "Ga", "Ga", "Ga", "Ga", "Ga", "Ga", "Ru", "Ru", "Ru", "Ru", "Ru", "Ru", "Ru", "Ru", "Ru", "Ru", "Ga", "Ga", "Ga", "Ga", "Ga", "Ga", "Ga", "Ga", "Ga", "Ga", "Ru", "Ru", "Ru", "Ru", "Ru", "Ru", "Ru", "Ru", "Ru", "Ru", "Ga", "Ga", "Ga", "Ga", "Ga", "Ga", "Ga", "Ga", "Ga", "Ga", "Ru", "Ru", "Ru", "Ru", "Ru", "Ru", "Ru", "Ru", "Ru", "Ru"], "cartesian_positions_angstrom": [[-8.876, 1.826, -19.55], [-15.213, 1.853, -19.592], [-12.051, 4.59, -19.576], [-12.061, 1.816, -19.593], [-8.863, 4.557, -19.527], [-15.236, 4.532, -19.572], [-5.677, 1.78, -19.435], [-2.371, 1.779, -19.46], [-5.717, 4.645, -19.448], [-2.324, 4.646, -19.474], [-4.02, 0.327, -18.134], [-7.354, 0.377, -18.08], [-10.433, 0.364, -18.215], [-13.702, 0.351, -18.216], [-0.689, 0.379, -18.119], [-10.526, 3.248, -17.861], [-13.583, 3.253, -17.941], [-7.359, 3.142, -17.751], [-0.702, 3.143, -17.815], [-4.013, 3.06, -17.617], [-12.079, 1.655, -16.783], [-2.263, 4.667, -16.719], [-5.76, 4.661, -16.702], [-9.071, 1.749, -16.512], [-15.03, 1.761, -16.55], [-5.783, 1.666, -16.509], [-2.236, 1.663, -16.516], [-12.085, 4.693, -16.438], [-15.224, 4.642, -16.45], [-8.897, 4.664, -16.491], [-4.007, 3.825, -15.148], [-12.045, 5.671, -14.189], [-15.805, 5.462, -14.133], [-8.151, 5.505, -14.094], [-9.968, 1.482, -14.048], [-14.052, 1.553, -14.068], [-1.9, 1.298, -14.017], [-6.068, 1.3, -14.004], [-3.979, 5.82, -13.628], [-10.028, 2.88, -12.038], [-14.01, 2.89, -12.032], [-12.013, 4.319, -12.096], [-1.952, 2.827, -12.041], [-6.026, 2.826, -12.022], [-8.004, 4.236, -12.022], [-16.02, 4.26, -12.015], [-3.992, 4.19, -11.835], [-10.02, 1.434, -10.045], [-14.005, 1.437, -10.042], [-6.008, 1.407, -10.013], [-1.987, 1.415, -10.018], [-12.014, 5.671, -10.051], [-8.024, 5.682, -10.025], [-16.004, 5.687, -10.018], [-3.994, 5.683, -9.898], [-10.024, 2.83, -8.02], [-14.009, 2.83, -8.02], [-6.029, 2.835, -8.01], [-1.975, 2.835, -8.011], [-12.016, 4.262, -8.032], [-16.012, 4.257, -8.021], [-8.022, 4.256, -8.025], [-4.002, 4.222, -7.964], [-14.025, 1.417, -6.011], [-10.018, 1.417, -6.011], [-6.011, 1.417, -6.011], [-2.004, 1.417, -6.011], [-12.022, 0.0, -6.011], [-8.014, 0.0, -6.011], [-4.007, 0.0, -6.011], [0.0, 0.0, -6.011], [-12.022, 4.25, -4.007], [-8.014, 4.25, -4.007], [-4.007, 4.25, -4.007], [0.0, 4.25, -4.007], [-10.018, 2.834, -4.007], [-6.011, 2.834, -4.007], [-2.004, 2.834, -4.007], [-14.025, 2.834, -4.007], [-10.018, 1.417, -2.004], [-6.011, 1.417, -2.004], [-2.004, 1.417, -2.004], [-14.025, 1.417, -2.004], [-8.014, 0.0, -2.004], [-4.007, 0.0, -2.004], [0.0, 0.0, -2.004], [-12.022, 0.0, -2.004], [-8.014, 4.25, 0.0], [-4.007, 4.25, 0.0], [0.0, 4.25, 0.0], [-12.022, 4.25, 0.0], [-6.011, 2.834, 0.0], [-2.004, 2.834, 0.0], [-14.025, 2.834, 0.0], [-10.018, 2.834, 0.0], [-6.011, 1.417, 2.004], [-2.004, 1.417, 2.004], [-14.025, 1.417, 2.004], [-10.018, 1.417, 2.004], [-4.007, 0.0, 2.004], [0.0, 0.0, 2.004], [-12.022, 0.0, 2.004], [-8.014, 0.0, 2.004], [-4.007, 4.25, 4.007], [0.0, 4.25, 4.007], [-12.022, 4.25, 4.007], [-8.014, 4.25, 4.007], [-2.004, 2.834, 4.007], [-14.025, 2.834, 4.007], [-10.018, 2.834, 4.007], [-6.011, 2.834, 4.007], [-2.004, 1.417, 6.011], [-14.025, 1.417, 6.011], [-10.018, 1.417, 6.011], [-6.011, 1.417, 6.011], [0.0, 0.0, 6.011], [-12.022, 0.0, 6.011], [-8.014, 0.0, 6.011], [-4.007, 0.0, 6.011], [-0.013, 4.236, 7.982], [-4.0, 4.239, 7.985], [-12.001, 4.256, 8.035], [-8.037, 4.259, 8.04], [-6.028, 2.865, 7.981], [-14.012, 2.864, 7.979], [-2.008, 2.774, 8.059], [-10.017, 2.748, 8.115], [-0.174, 5.779, 9.851], [-3.843, 5.778, 9.86], [-11.939, 5.786, 9.96], [-8.102, 0.115, 9.975], [-14.078, 1.4, 9.96], [-5.968, 1.403, 9.966], [-2.008, 1.577, 10.145], [-10.021, 1.535, 10.229], [-14.224, 3.272, 11.415], [-5.838, 3.269, 11.43], [-3.735, 4.246, 11.917], [-0.298, 4.243, 11.904], [-12.25, 4.398, 12.078], [-7.796, 4.417, 12.109], [-0.322, 5.545, 14.053], [-3.677, 5.542, 14.071], [-13.118, 5.556, 14.157], [-0.399, 2.842, 14.16], [-6.886, 5.55, 14.2], [-3.6, 2.848, 14.176], [-6.886, 2.874, 14.354], [-9.982, 5.554, 14.492], [-13.114, 2.87, 14.308], [-9.981, 2.839, 14.489], [-14.776, 1.352, 15.28], [-1.996, 1.313, 15.25], [-11.628, 1.356, 15.55], [-5.227, 1.354, 15.316], [-8.371, 1.356, 15.585], [-5.223, 4.203, 15.773], [-14.788, 4.201, 15.722], [-1.994, 4.202, 15.686], [-11.59, 4.201, 15.914], [-8.401, 4.199, 15.981], [-0.387, 5.63, 17.029], [-0.393, 2.786, 17.042], [-3.579, 2.788, 17.066], [-13.252, 5.624, 17.159], [-3.586, 5.624, 17.059], [-13.249, 2.796, 17.183], [-6.748, 2.784, 17.237], [-6.749, 5.637, 17.218], [-10.009, 5.626, 17.336], [-10.014, 2.779, 17.326], [-8.414, 4.207, 18.995], [-5.217, 4.213, 18.836], [-1.95, 4.21, 18.732], [-14.818, 4.211, 18.776], [-11.593, 4.206, 18.935], [-8.351, 1.376, 18.578], [-5.099, 1.376, 18.475], [-1.982, 1.371, 18.382], [-14.881, 1.372, 18.424], [-11.69, 1.371, 18.548], [-10.019, 5.661, 20.273], [-6.766, 5.658, 20.218], [-3.551, 5.643, 20.086], [-0.387, 5.691, 20.096], [-13.264, 5.647, 20.155], [-10.017, 2.766, 20.283], [-6.765, 2.765, 20.225], [-3.546, 2.777, 20.084], [-0.387, 2.727, 20.096], [-13.272, 2.769, 20.154], [-8.409, 4.247, 22.035], [-5.267, 4.208, 21.78], [-1.919, 4.214, 21.53], [-14.824, 4.211, 21.661], [-11.564, 4.212, 21.851], [-8.377, 1.381, 21.584], [-5.069, 1.377, 21.532], [-2.045, 1.37, 21.631], [-14.86, 1.369, 21.589], [-11.721, 1.378, 21.571]]}}], "notes_on_the_results": {"notes": ["in cell 1 the two interfaces together are rich in the semiconductor's anions, as the search could choose among a face's endings and add atoms; a real contact with fewer to draw on could have another barrier", "the search could add or remove atoms at the chemical potentials given, as if from a reservoir, and the interface energy includes what that gained; had the two crystals been their only source, with pure elements left over, the same cells would give 1.55 J/m², or less if those elements reacted in turn", "the calculated gap is 0.2 to 0.4 eV narrower than the measured one"]}, "run_times": ["structure search with the learned potential PET-MAD, 4 runs (92 to 201 atoms): 350 to 648 s each on 16 vCPUs (AMD EPYC, Intel Xeon).", "r²SCAN relaxation in our DFT code (160 atoms): 934 s on 16 vCPUs (AMD EPYC).", "r²SCAN single point in our DFT code (160 atoms): 254 s on 60 vCPUs (AMD EPYC).", "r²SCAN relaxation in our DFT code (201 atoms): 1,020 s on 60 vCPUs (AMD EPYC).", "r²SCAN single point in our DFT code (201 atoms): 232 s on 60 vCPUs (AMD EPYC)."]}